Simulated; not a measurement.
{"formula": "LaN", "space_group": "Fm-3m", "property": "relaxed structure and ground state", "method": {"name": "revPBE+D3", "program": "dft", "in_general": "The crystal is relaxed with density functional theory in a plane-wave PAW code, using revPBE+D3, with spin. That is revPBE, a GGA functional, with the D3(BJ) correction for dispersion forces. DFT starts from a learned potential's guess (PET-MAD or PET-OMat) where that lies near the starting structure, and from the starting structure too where the guess goes far. A few collinear magnetic orders are tried wherever a moment survives, and the relaxation keeps the starting symmetry unless such an order lowers it. All this is at 0 K, for perfectly ordered crystals, without zero-point energy, spin–orbit coupling or a Hubbard U."}, "structure": {"cell": {"a": 5.262}, "sites": [["La", "4a", 0, 0, 0], ["N", "4b", 0.5, 0.5, 0.5]], "relaxed_in": "revPBE+D3", "starting_structure": "a measured one from the Crystallography Open Database", "before_relaxation": {"space_group": "Fm-3m", "cell": {"a": 5.29}, "sites": [["La", "4a", 0, 0, 0], ["N", "4b", 0.5, 0.5, 0.5]]}}, "values": {"volume_Å3_per_atom": 18.21, "density_g_per_cm3": 6.97, "formation_energy_eV_per_atom": -1.373, "band_gap_eV": 0.0, "magnetic_order": "none"}, "measured": ["Measured at an unlisted temperature: a = 5.290 Å (Monatshefte für Chemie 111, 1185, 1980; COD 1537959). The relaxed volume is 1.6% smaller."], "notes_on_the_results": {"notes": ["Relaxed LaN: space group Fm-3m, 2 atoms in the primitive cell, 18.21 Å³ per atom, 6.97 g/cm³", "Neighbours: La has 6 N at 2.63 Å and 12 La at 3.72 Å [LaN₆ octahedron]. N has 6 La at 2.63 Å.", "Formation energy: −1.373 eV per atom, from double hcp La (space group P6_3/mmc) and N₂ molecules.", "Magnetism: no moments. No lower state came from starting with parallel spins.", "Band gap (revPBE+D3): none, as the valence and conduction bands overlap, by at least 0.10 eV. The density of states at the Fermi level, averaged over about 0.1 eV, is 0.08 per eV per atom."]}, "run_times": {"this_calculation": ["revPBE+D3 single point, 5 runs (2 atoms): from 1 s (6×6×6 k-mesh, spin-polarised) to 2 s (11×11×11 k-mesh, spin-polarised, light settings) on 4 vCPUs (AMD EPYC), summing to 6 s.", "revPBE+D3 relaxation, 2 runs (2 atoms): 4 s (18×18×18 k-mesh, 4 steps) and 5 s (8×8×8 k-mesh, 5 steps) on 4 vCPUs.", "revPBE+D3 single point with band energies, 4 runs (2 atoms, 11×11×11 k-mesh): from 1 s (bands at 199 k-points) to 2 s (bands at 574 k-points) on 4 vCPUs (AMD EPYC), summing to 5 s.", "s-dftd3, D3 dispersion energies at several volumes (2 atoms): 1 s on 4 vCPUs (Intel Xeon).", "Together these used 84 vCPU-seconds."]}}